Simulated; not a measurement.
{"formula": "ZnO", "space_group": "P6_3mc", "property": "surface energy and band edges", "of": {"face": "(1 0 -1 0)", "terminations": ["Zn2O2, with Zn3O3 at 0.93 Å beneath it as cut", "Zn3O3, with Zn3O3 at 0.93 Å beneath it as cut"]}, "method": {"name": "r²SCAN on a slab, with HSE06 for the band edges that are marked so", "program": "dft", "known_error": "In our tests on ten faces, ionisation energies were on average 0.4 eV off in HSE06 and 0.8 in r²SCAN, and up to 1.1 and 1.7 too low (MgO), and seven faces' affinities 0.3 and 0.4 eV off on average, and up to 0.9 and 1.2; the surface energy is untested."}, "notes": ["The band edges are the crystal's own, and leave out the face's states in the gap, which either side may hold.", "The cut breaks 14.8 Zn–O (1.97 Å) bonds per nm², for the two new faces together.", "The slab's two sides differ, so its energy and stress are their means, and any pair of numbers is in the order of the terminations.", "The slab is bare and stoichiometric. A learned potential (PET-OMat) chose its cut and starting positions, from which r²SCAN relaxed it, with its middle held. A reconstruction may have been missed.", "The remaining notes are on the crystal's structure and ground state.", "A crystal with this formula and space group has been made, but this one began from another, predicted structure, and needn't have the same arrangement of atoms.", "The gap of an oxide of Zn, Cd, In or tetravalent Sn in r²SCAN is often half the real one."], "caution": "Some of these results are doubtful; see the notes after them.", "values": {"mean_surface_energy_J_per_m2": 1.44, "ionisation_energy_eV": [6.13, 6.15], "electron_affinity_eV": [4.98, 4.99], "ionisation_energy_hse06_eV": [6.96, 6.97], "electron_affinity_hse06_eV": [4.52, 4.54], "filled_surface_states_above_valence_top_eV": 0.86, "mean_tensile_surface_stress_averaged_over_directions_N_per_m": -0.7, "outer_atoms_move_out_from_slab_middle_A": [{"Zn": {"least": -1.15, "greatest": 0.02}, "O": {"least": 0.04, "greatest": 0.24}}, {"Zn": {"least": -1.08, "greatest": 0.08}, "O": {"least": -0.01, "greatest": 0.19}}]}, "measured": ["Measured on ZnO (wurtzite, P63mc): electron affinity 4.35 eV.", "Measured on ZnO (phase not stated): electron affinity 4.1 eV (from conduction band level).", "Measured on ZnO (zincite, P63mc): ionisation energy 7.8 eV (film, nanostructure, nanocrystalline coating, surface not cleaned in vacuum, XPS valence band edge)."], "structure": {"cell": {"a": 3.223, "c": 20.989}, "sites": [["Zn", "2a", 0, 0, 0], ["Zn", "2b", "1/3", "2/3", 0.1251], ["Zn", "2b", "1/3", "2/3", 0.3749], ["Zn", "2b", "1/3", "2/3", 0.7501], ["O", "2a", 0, 0, 0.094], ["O", "2b", "1/3", "2/3", 0.2191], ["O", "2b", "1/3", "2/3", 0.469], ["O", "2b", "1/3", "2/3", 0.8439]], "relaxed_in": "r²SCAN", "starting_structure": "a calculated one from the Open Quantum Materials Database", "slab": {"atoms": 96, "thickness_A": 16.7, "surface_cell": {"a": 3.22, "b": 20.99, "gamma": 90.0}}}, "ground_state": {"method": "r²SCAN", "program": "dft", "energy_above_hull_meV_per_atom": 7, "magnetic_order": "none"}, "notes_on_the_results": {"notes": ["Relaxing forms new Zn–O bonds of 1.87 Å in place of severed ones.", "It moves Zn atoms by up to 2.1 Å, so the values are of a face that has rearranged, and may no longer end as it was cut.", "The remaining notes are on the crystal's structure and ground state.", "The crystal lies 7 meV per atom above another structure of this formula, a measured one (COD 2300450) in space group P6_3mc too but with its atoms arranged differently."]}, "run_times": {"this_property": ["The learned potential PET-OMat, first guess at the structure, which DFT may not use (16 atoms): 11 s on 4 vCPUs (AMD EPYC).", "The learned potential PET-OMat, screening and relaxations of candidate slabs, 5 runs: from 8 s (at most 128 atoms) to 9.3 min (at most 128 atoms, 13 faces) on 16 vCPUs, summing to 18 min.", "r²SCAN relaxation in a fixed cell, 6 runs (cell with vacuum): from 33 s (112 atoms, 3 k-points, 4 steps) to 2.6 min (96 atoms, 14 k-points, 7 steps) on 16 vCPUs (AMD EPYC), summing to 8.3 min.", "r²SCAN single point, 12 runs: from 16 s (64 atoms, 5 k-points, cell with vacuum) to 5.7 min (240 atoms, 8 k-points, cell with vacuum) on 16 vCPUs (AMD EPYC), summing to 17 min.", "r²SCAN single point, 5 runs (16 atoms): from 19 s (63 k-points) to 59 s (234 k-points) on 4 vCPUs (AMD EPYC), summing to 2.6 min.", "r²SCAN single point with band energies, 3 runs (cell with vacuum): from 2.2 min (96 atoms, 18 k-points, bands at 17 k-points) to 9.4 min (240 atoms, 8 k-points, bands at 10 k-points) on 16 vCPUs (AMD EPYC), summing to 16 min.", "r²SCAN single point with band energies, 2 runs (16 atoms, bands at 1 k-point): 8 s (49 k-points) and 14 s (162 k-points) on 4 vCPUs (AMD EPYC).", "HSE06 single point (16 atoms, 162 k-points): 30 s on 16 vCPUs (AMD EPYC).", "HSE06 single point, 3 runs (cell with vacuum): from 1.8 min (64 atoms, 5 k-points) to 5.9 min (160 atoms, 2 k-points) on 16 vCPUs (AMD EPYC), summing to 11 min.", "Together these used 19 vCPU-hours.", "These runs were for 3 cuts of its faces together."]}}